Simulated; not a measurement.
{"material": "amorphous Hf₅₆Zr₃₀La₉Si₅ oxide", "family": "amorphous high-κ oxides", "design": {"base": "Hf", "second": "La", "second_percent": 9, "third": "Zr", "third_percent": 30, "fourth": "Si", "fourth_percent": 5, "nitrogen": 0}, "nominal_atomic_percent": {"Hf": 18.95, "La": 3.05, "O": 66.16, "Si": 1.69, "Zr": 10.15}, "method": "One cell of this glass, which learned potentials quenched from the melt and DFT then relaxed. One cell's values scatter about the glass's. Springs kept the hot anions from pairing. So fast a quench leaves more disorder than a real glass has, and the composition may really crystallise or unmix. VASP then calculated the cells in r²SCAN+rVV10 at one k-point, without spin. A cell counts as relaxed if no force is over 0.15 eV/Å. A learned potential proposes how the ions follow a strain or a field, and directions in which it slides are pinned. That can leave one cell's modulus a fifth too high. The moduli are Voigt's averages, an upper bound. Neighbours are counted within 1.32 times the cation's usual distance to its three nearest anions, and their means are over the cations. The mean bond length averages each kind of bond's median. The formation energy is from the elements' crystals and molecules, whose runs had their own cutoff and k-meshes, with no correction. The electrons' responses are plain r²SCAN's. The spectrum is of independent electrons on a finer mesh, with the empty bands raised by HSE06's shift. Tauc's line is fitted where α is 30,000 to 200,000 per cm, and no gap is given where it ends well below the cells' lowest transitions. The index is at 633 nm, from ε∞ in a finite field, with that spectrum's dispersion.", "check_against_measurements": {"summary": "Against measurements on dense films and bulk glasses of oxides and oxynitrides, this method's mean error, and its root-mean-square error in a change, were: density 1% low and 5% (45 cases); Young's modulus 18% low and 21% (29 cases); index 1% high and 3% (34 cases); dielectric constant κ 3% low and 37% (76 cases); Tauc gap 13% low and 23% (31 cases, and 1 with no value). Over amorphous materials of all sorts, they were 1% high and 2% for 50 bond lengths, and 1% high and 13% for 53 coordination numbers. No formation energy or thermal conductivity was compared.", "properties": {"density": {"bar": "met", "least_change_taken_as_resolved": "12%"}, "Young's modulus": {"bar": "missed, with an error in a change of 21% (23% among films), against a bar of 11% and 64% for predicting no change", "least_change_taken_as_resolved": "26%"}, "refractive index": {"bar": "missed, with an error in a change of 4.1% among films, against a bar of 3.5% and 19% for predicting no change", "least_change_taken_as_resolved": "7%"}, "dielectric constant κ": {"bar": "missed, with an error in a change of 37% (45% among films), against a bar of 15% and 90% for predicting no change", "least_change_taken_as_resolved": "57%"}, "Tauc gap": {"bar": "missed, with an error in a change of 23%, against a bar of 9% and 39% for predicting no change", "least_change_taken_as_resolved": "26%"}, "mean bond length": {"bar": "missed, with an error in a change of 2.7% among films, against a bar of 2% and 22% for predicting no change", "least_change_taken_as_resolved": "4%"}, "mean coordination number": {"bar": "missed, with an error in a change of 13% (15% among films), against a bar of 10% and 69% for predicting no change", "least_change_taken_as_resolved": "17%"}}}, "known_limit": "In the comparison with measurements, five of nine films with much La or Zr had a calculated κ of 1.6 to 1.8 times the measured one, though two of LaLuO₃ had a third too little. So a rise in κ that comes from adding either may not be real.", "atoms_in_the_cell": {"Hf": 19, "La": 4, "O": 68, "Si": 2, "Zr": 10}, "density_g_per_cm3": 7.359, "youngs_modulus_gpa": 87.495, "mean_coordination": 6.114, "mean_bond_length_angstrom": 2.134, "formation_energy_ev_per_atom": -3.638, "static_dielectric_constant": 18.519, "refractive_index": 2.062, "tauc_gap_ev": 5.371, "bulk_modulus_gpa": 63.365, "shear_modulus_gpa": 34.45, "electronic_dielectric_constant": 4.126, "hse06_gap_between_levels_at_gamma_ev": 5.353, "failures": [], "structure_from_the_learned_potential": {"cubic_cell_side_angstrom": 11.096, "positions_angstrom": {"Hf": [[0.623, 4.427, 3.22], [0.075, 0.587, 3.818], [9.878, 10.734, 6.814], [3.826, 2.369, 6.495], [0.682, 6.669, 5.542], [1.006, 10.902, 9.195], [5.272, 7.776, 3.768], [8.21, 10.551, 9.639], [6.81, 9.994, 6.494], [6.587, 4.99, 7.227], [7.386, 4.14, 10.527], [3.851, 11.08, 0.61], [3.578, 7.268, 7.2], [1.57, 2.927, 0.125], [6.682, 1.765, 8.084], [4.04, 4.85, 9.322], [3.554, 4.963, 4.66], [3.324, 1.971, 3.184], [1.159, 4.647, 7.872]], "La": [[9.125, 7.14, 8.117], [6.493, 7.726, 0.408], [1.441, 8.535, 2.753], [9.243, 3.104, 5.46]], "O": [[2.041, 8.265, 6.035], [8.396, 0.286, 0.304], [4.363, 6.522, 10.565], [2.217, 6.816, 1.062], [0.63, 10.352, 5.326], [3.683, 9.203, 3.929], [0.25, 9.432, 7.599], [1.939, 0.492, 3.285], [10.437, 3.584, 7.527], [4.656, 1.257, 7.912], [2.921, 3.477, 7.917], [2.473, 10.703, 7.347], [0.459, 4.136, 1.204], [5.709, 4.82, 0.745], [2.864, 1.713, 1.168], [4.465, 6.806, 5.315], [10.193, 10.383, 9.756], [5.531, 0.818, 0.029], [7.981, 6.08, 6.191], [7.469, 3.251, 6.952], [5.98, 9.77, 4.477], [2.488, 6.032, 8.732], [10.376, 6.812, 10.11], [10.807, 4.928, 5.056], [4.681, 9.389, 10.531], [8.32, 8.618, 10.292], [9.459, 4.046, 10.473], [7.003, 9.619, 1.774], [5.753, 3.702, 8.952], [2.711, 9.487, 1.181], [5.225, 2.708, 3.088], [1.12, 9.023, 10.279], [8.524, 9.777, 5.353], [7.857, 0.654, 3.255], [4.971, 5.499, 3.249], [3.182, 4.147, 10.987], [8.744, 0.867, 8.063], [0.421, 1.445, 10.428], [4.085, 0.763, 4.959], [5.029, 9.048, 7.035], [8.446, 9.398, 7.728], [3.142, 8.566, 8.667], [5.02, 6.089, 7.91], [0.103, 0.986, 7.857], [7.846, 4.479, 3.966], [0.796, 3.821, 9.602], [2.401, 5.583, 6.277], [4.679, 0.196, 2.581], [6.732, 0.788, 6.286], [10.286, 7.627, 4.684], [4.922, 3.965, 5.983], [2.891, 0.168, 9.904], [10.58, 7.752, 1.536], [11.04, 2.596, 3.53], [1.82, 6.173, 3.843], [0.065, 6.321, 7.392], [4.701, 7.532, 1.902], [7.566, 5.57, 8.925], [7.902, 2.369, 9.632], [9.887, 0.99, 5.349], [10.298, 10.235, 2.785], [7.341, 7.519, 3.552], [10.048, 5.484, 2.711], [2.768, 4.08, 2.712], [7.429, 2.905, 1.214], [2.641, 3.032, 4.938], [8.073, 5.791, 0.721], [6.411, 10.718, 8.641]], "Si": [[1.482, 9.713, 6.539], [4.561, 10.57, 4.061]], "Zr": [[4.32, 10.314, 8.594], [8.301, 9.877, 3.322], [6.473, 4.073, 2.552], [8.793, 6.306, 4.216], [10.051, 5.573, 0.619], [2.951, 8.12, 10.703], [6.952, 0.872, 1.439], [3.807, 5.585, 1.37], [10.063, 2.433, 9.122], [10.368, 8.626, 10.921]]}}, "structure_relaxed_by_dft": {"cubic_cell_side_angstrom": 11.065, "positions_angstrom": {"Hf": [[0.613, 4.409, 3.212], [0.049, 0.591, 3.785], [9.881, 10.707, 6.82], [3.758, 2.33, 6.483], [0.679, 6.659, 5.518], [1.022, 10.865, 9.191], [5.255, 7.737, 3.755], [8.161, 10.596, 9.604], [6.797, 9.994, 6.447], [6.55, 5.011, 7.211], [7.341, 4.093, 10.505], [3.914, 11.04, 0.598], [3.559, 7.262, 7.187], [1.565, 2.902, 0.145], [6.658, 1.788, 8.047], [4.003, 4.807, 9.286], [3.545, 4.935, 4.67], [3.312, 1.968, 3.167], [1.133, 4.652, 7.866]], "La": [[9.079, 7.156, 8.108], [6.464, 7.661, 0.364], [1.412, 8.578, 2.731], [9.194, 3.071, 5.448]], "O": [[2.053, 8.243, 5.989], [8.537, 0.232, 0.349], [4.324, 6.497, 10.537], [2.169, 6.805, 1.052], [0.65, 10.329, 5.285], [3.673, 9.165, 3.902], [0.305, 9.41, 7.573], [1.917, 0.484, 3.252], [10.388, 3.59, 7.507], [4.64, 1.277, 7.906], [2.893, 3.473, 7.921], [2.512, 10.715, 7.28], [0.455, 4.144, 1.19], [5.663, 4.772, 0.724], [2.923, 1.71, 1.148], [4.476, 6.761, 5.325], [10.134, 10.343, 9.606], [5.658, 0.699, 11.059], [7.932, 6.108, 6.183], [7.463, 3.29, 6.963], [5.961, 9.743, 4.464], [2.447, 6.027, 8.741], [10.318, 6.838, 10.096], [10.737, 4.935, 5.03], [4.682, 9.336, 10.454], [8.238, 8.637, 10.224], [9.405, 4.038, 10.428], [7.021, 9.572, 1.762], [5.742, 3.682, 8.948], [2.776, 9.472, 1.177], [5.189, 2.744, 3.182], [1.08, 9.064, 10.369], [8.52, 9.757, 5.326], [7.994, 0.576, 3.239], [4.936, 5.502, 3.24], [3.146, 4.136, 10.961], [8.727, 0.907, 8.005], [0.425, 1.399, 10.437], [4.053, 0.75, 4.948], [5.02, 8.99, 7.018], [8.418, 9.412, 7.692], [3.056, 8.575, 8.629], [4.97, 6.065, 7.916], [0.14, 1.0, 7.847], [7.812, 4.469, 3.969], [0.782, 3.762, 9.58], [2.377, 5.569, 6.276], [4.692, 0.212, 2.576], [6.725, 0.827, 6.228], [10.267, 7.638, 4.638], [4.88, 3.931, 6.017], [2.918, 0.181, 9.877], [10.427, 7.727, 1.549], [10.97, 2.59, 3.493], [1.827, 6.138, 3.841], [0.042, 6.324, 7.365], [4.69, 7.509, 1.881], [7.502, 5.59, 8.93], [7.855, 2.276, 9.661], [9.895, 0.985, 5.352], [10.354, 10.143, 2.743], [7.328, 7.518, 3.556], [10.009, 5.463, 2.702], [2.741, 4.044, 2.693], [7.391, 2.871, 1.233], [2.591, 3.03, 4.931], [8.014, 5.733, 0.761], [6.397, 10.699, 8.541]], "Si": [[1.517, 9.704, 6.492], [4.549, 10.537, 4.046]], "Zr": [[4.318, 10.291, 8.551], [8.363, 9.732, 3.296], [6.441, 4.07, 2.551], [8.783, 6.282, 4.211], [10.008, 5.574, 0.625], [2.93, 8.099, 10.661], [7.056, 0.809, 1.446], [3.767, 5.572, 1.362], [10.049, 2.422, 9.106], [10.263, 8.658, 10.916]]}}, "run_times": ["melt and quench on the learned potential PET-MAD-S 1.6 (with VASP's single points, to correct its pressure), 6 runs (98 to 103 atoms): 4,898 to 7,955 s each on 4 vCPUs (Intel Xeon).", "r²SCAN+rVV10 relaxation in VASP, 6 runs (98 to 103 atoms): 522 to 1,287 s each on 16 vCPUs (AMD EPYC, Intel Xeon).", "r²SCAN response to a field in VASP, 4 runs (98 to 103 atoms): 1,494 to 4,942 s each on 16 vCPUs (AMD EPYC, Intel Xeon).", "r²SCAN+rVV10 force constants in VASP, 4 runs (98 to 103 atoms): 686 to 1,249 s each on 16 vCPUs (AMD EPYC, Intel Xeon).", "r²SCAN+rVV10 elastic constants in VASP, 6 runs (98 to 103 atoms): 1,291 to 2,009 s each on 16 vCPUs (AMD EPYC, Intel Xeon).", "HSE06 levels in VASP, 4 runs (98 to 103 atoms): 206 to 618 s each on 16 vCPUs (AMD EPYC, Intel Xeon).", "r²SCAN optical spectrum in VASP, 4 runs (98 to 103 atoms): 649 to 1,143 s each on 16 vCPUs (AMD EPYC, Intel Xeon)."]}